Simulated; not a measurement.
{"formula": "Y4AgIn", "space_group": "P4/mmm", "property": "orbital make-up of the electronic states", "method": {"name": "r²SCAN, with Löwdin's projections of the states", "program": "our DFT code", "known_error": "In our tests on 61 crystals, our DFT code and VASP agreed within 0.05 eV on a centre and 1 point on a share nine times in ten, but another choice of orbitals often changes a share by 10 to 60% of itself, and typically moves a centre by 0.1 eV, or by 0.3 for an early metal's d and 0.7 for a metal's p."}, "notes": ["Our DFT code projects the states on free atoms' orbitals, made orthogonal by Löwdin's method, and our own script averages over energy, so counts and shares are approximate.", "A shell's centre is the mean energy of the middle 80% of its filled states, over all its element's atoms, and its marks are the means around their 10% and 90% points. Its count includes its share of the bonds, so a formally empty shell has one too.", "Energies are from the Fermi level, and states are counted down to −12 eV, or −17 for Y 4d, In 5s and In 5p. A shell may have gaps between its marks, so its centre is a mean and needn't be a level. Weight in a distant band can pull a mark far out, and the centre too.", "Densities of states are of both spins, and are converged to about 5%, except beside narrow peaks and in dips. Those at the Fermi level are averaged over about 0.1 eV, so beside a steep edge they take in its tail.", "The rest of the states lies in shells that aren't named, such as most elements' outer s, or in no orbital, as between the atoms. Most metals' empty p shells aren't projected on, so their neighbours' counts and shares take in part of that weight.", "The d shell of Y is wide enough to take in part of the neighbours' states, so its weight in the filled states and at the Fermi level can be too high.", "These states are calculated without spin–orbit coupling, which would split In 5p.", "The remaining notes are on the crystal's structure and ground state.", "r²SCAN can give a metal moments that are too large, or that the real one lacks, and can choose the wrong order."], "caution": "The crystal's structure or ground state is in some doubt; see the notes after the results.", "values": {"filled_shells": {"Y 4d": {"electrons_per_atom": 2.1, "centre_eV": -1.29, "lower_mark_eV": -4.0, "upper_mark_eV": -0.3}, "Ag 4d": {"electrons_per_atom": 9.7, "centre_eV": -5.19, "lower_mark_eV": -5.5, "upper_mark_eV": -4.9}, "In 5s": {"electrons_per_atom": 1.2, "centre_eV": -5.69, "lower_mark_eV": -7.1, "upper_mark_eV": -3.0}, "In 5p": {"electrons_per_atom": 2.3, "centre_eV": -1.92, "lower_mark_eV": -4.6, "upper_mark_eV": -0.5}}, "states_at_the_fermi_level_per_eV_per_atom": 0.68, "mean_states_per_eV_per_atom_in_ranges_from_the_fermi_level": {"−1.5 to 0 eV": 0.81, "−0.3 to 0 eV": 0.67, "0 to 0.3 eV": 0.7, "0 to 1.5 eV": 0.92}, "shares_at_the_fermi_level_percent": {"Y 4d": 72, "In 5p": 8, "Ag 4d": 1, "In 5s": 1, "the rest": 17}, "states_at_the_fermi_level_per_eV_per_atom_of_its_element": {"Y 4d": 0.74, "Ag 4d": 0.058, "In 5s": 0.03, "In 5p": 0.33}}, "structure": {"cell": {"a": 3.669, "c": 12.511}, "sites": [["Y", "2g", 0, 0, 0.3429], ["Y", "2h", 0.5, 0.5, 0.1435], ["Ag", "1a", 0, 0, 0], ["In", "1d", 0.5, 0.5, 0.5]], "relaxed_in": "r²SCAN", "starting_structure": "a calculated one from the Alexandria database"}, "ground_state": {"method": "r²SCAN", "program": "our DFT code", "energy_above_hull_meV_per_atom": 49, "magnetic_order": "ferromagnetic", "kind_of_order_is_decided_in_this_method": false}, "notes_on_the_results": {"notes": ["Within 1.5 eV of the Fermi level the density of states, per eV and atom and averaged over about 0.1 eV, is highest (1.22) at −0.75 eV. Within 1.5 eV of the Fermi level it is lowest (0.49) at −1.40 eV.", "The remaining notes are on the crystal's structure and ground state.", "The magnetic order is undecided, since the lowest states are too close to rank with confidence."]}, "run_times": {"this_property": ["Our DFT code, r²SCAN single point with density of states (6 atoms, 300 k-points, 1,944-point k-mesh for the density of states, spin-polarised): 24 s on 16 vCPUs (AMD EPYC)."]}}